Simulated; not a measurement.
{"formula": "BaMgF4", "space_group": "Cmc2_1", "property": "the elastic constants, and the bulk, shear and Young's moduli", "method": {"name": "small strains, starting from the crystal as relaxed in revPBE+D3", "program": "our DFT code", "run_in": "revPBE+D3", "as_run": ["Our DFT code strained the relaxed crystal, in revPBE+D3."], "by_quantity": ["bulk modulus: revPBE+D3, Hill's mean"], "in_general": "The cell is strained slightly along each independent direction, its atoms are relaxed, and the elastic constants are read from the stresses, in the ground state's own method and magnetic order. The moduli are Hill's means for a dense polycrystal at 0 K. They say how a perfect crystal gives at first, and nothing of when it yields or breaks. Our DFT code, VASP or ABINIT gives the forces and stresses, and our own scripts fit the constants to them. Outside our DFT code they also relax the atoms, and they correct VASP's stress for its cutoff."}, "notes": ["Our DFT code strained the relaxed crystal, in revPBE+D3."], "structure": {"cell": {"a": 4.152, "b": 14.844, "c": 5.905}, "sites": [["Ba", "4a", 0, 0.1504, 0], ["Mg", "4a", 0, 0.4159, 0.0411], ["F", "4a", 0, 0.0794, 0.5536], ["F", "4a", 0, 0.3032, 0.2319], ["F", "4a", 0, 0.3379, 0.7706], ["F", "4a", 0, 0.4726, 0.3579]], "relaxed_in": "revPBE+D3", "starting_structure": "a measured one from the Crystallography Open Database"}, "values": {"bulk_modulus_in_GPa": 55, "shear_modulus_in_GPa": 29, "Young's_modulus_in_GPa": 73}, "notes_on_the_results": {"notes": ["Elastic constants in GPa (atoms relaxed under strains of about 1%, x along a and y in the plane of a and b): C₁₁ = 123, C₁₂ = 32.0, C₁₃ = 59.4, C₂₂ = 72.5, C₂₃ = 27.1, C₃₃ = 91.1, C₄₄ = 18.1, C₅₅ = 49.3, C₆₆ = 28.6.", "A polycrystal, by Hill's mean: bulk modulus 55.3 GPa, shear modulus 28.5 GPa, Young's modulus 73.1 GPa, Poisson's ratio 0.28."]}, "run_times": {"this_calculation": ["Our DFT code, revPBE+D3 relaxation in a fixed cell for the elastic constants, 6 runs (12 atoms, 135 k-points): from 13 s to 33 s (both of those: 6 steps) on 16 vCPUs, summing to 2.2 min.", "Our DFT code, revPBE+D3 relaxation in a fixed cell for the elastic constants (12 atoms, 135 k-points, 5 steps): 21 s on 4 vCPUs (AMD EPYC).", "Together these used 37 vCPU-minutes."]}}